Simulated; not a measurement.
{"defect": "a dangling bond on Si, backed by three O", "passivant": "F", "place": "4.3 Å into the amorphous SiO₂ from interface 2, strained Si₀.₇₅Ge₀.₂₅(110) under SiO₂", "stack": "SiO₂ on strained Si₀.₇₅Ge₀.₂₅(110)", "series": ["one dangling bond's passivants (at H127, a dangling bond on Si, backed by three O) in a stack of SiO₂ on strained Si₀.₇₅Ge₀.₂₅(110), by the passivant", "F on the dangling bonds in a stack of SiO₂ on strained Si₀.₇₅Ge₀.₂₅(110)", "F, at the dangling bond that H127 leaves in a stack of SiO₂ on Si(110), and in stacks of the same bonding, by the channel's share of Ge"], "model": "The clean cell has 231 atoms and is 10.9 × 11.5 Å in the plane. It repeats 19 Å of Si₀.₇₅Ge₀.₂₅ and 12 Å of amorphous SiO₂, with no vacuum. In the plane the Si₀.₇₅Ge₀.₂₅ has r²SCAN's lattice constant of Si (a = 5.444 Å). The alloy has its share of Ge in each plane, at random, but its atoms that bond to the film's anions are all Si, and so are those that bear H. Its band edges are those of a 16-atom cell, which in r²SCAN lay within 0.06 eV (about 10% of the gap) of the mean of six random 64-atom ones. The film is one small, fully bonded network of about 2.3 g/cm³, which stands in for the glass. The channel's atoms with one, two and three bonds to O number 10, 1 and 0 at interface 1, and 10, 0 and 0 at interface 2. The cell has the bonds of a model of SiO₂ on Si(110). That is one of 48 networks that were annealed by switching bonds under a model of springs, with six H atoms on chosen sorts of site. The learned potential PET-MAD relaxed the lowest, and r²SCAN chose among eight for a low energy, a clean gap, a small field in the channel and a usual density. The cell was aged until 47 anneals and pushes with PET-MAD proposed nothing that r²SCAN put 0.01 eV lower. r²SCAN then relaxed its atoms and its period. A real interface has many local structures, and this is only one.", "method": "Plane-wave PAW DFT in our DFT code, with waves that fade out about a cutoff of 510 eV and end at 561, the one k-point (¼, ¼, ¼) and 0.01 eV of Gaussian smearing. The meta-GGA r²SCAN and the screened hybrid HSE06 each relaxed all the atoms, at a fixed lattice. The learned potential PET-MAD, which knows no charge, relaxed 22 starts of the bare defect and 40 with the passivant, and proposed their forms. Rough neutral single points, and then the relaxed states' orbitals, suggested which charges could be stable with the Fermi level between about -1.6 and 2.5 eV on HSE06's scale below. No charge past ±4 was tried, nor past ±2 in a cell that differs from the clean one only by an O atom or an added H. r²SCAN relaxed the likeliest forms, and any that were built by rule, with the charge +1, 0 or −1 when bare and 0 with the passivant. In each charge that the passivated one held, it also relaxed any new form among the lowest two that another learned potential found from those forms and 32 or more distortions. For the passivated defect that search had two rounds, whose starts and forms are counted together, repeats included. The second had more and other distortions, and handed up to twice as many forms to r²SCAN. HSE06 relaxed the lowest of them, and further starts. Each charge's lowest state was then solved again with a free spin and a search for lower electronic states. A charge counts only if it stays at the defect, and its periodic images are removed by this study's own solution of Komsa and Pasquarello's model for layered dielectrics. The single points are only of the charges that HSE06 holds. So small a cell can't show a shallow level. A layer's band edges are calculated apart, in the same functional on a k-mesh, and lined up by the potential at its inner atoms. They are the bulk material's, and lack a thin layer's confinement, though a monolayer's are those of the lone sheet. A crystal's have r²SCAN's shift from spin–orbit coupling, which nothing else has, and a glass's lie in the tails of its bands. No energy has vibrations or temperature.", "known_errors": "Against 10 measured activation energies of H₂'s reaction with dangling bonds and of the H's loss, with zero-point terms, HSE06 was 0.35 eV off on average (16% of their size). That missed our marks, but beat predicting no change between like cases. The others' mean misses were: HISS 0.36 eV (17%), r²SCAN 0.39 eV (18%). At the Si and Ge of a channel, its barriers counted from H₂ in the gas were on average 0.33 eV too low (21%), and its energies to free an H atom 0.48 eV too high (18%). Some of the measured barriers count from H₂ dissolved in the oxide, which could move that first error by 0.1 eV (6%) either way. Those are all in Si, SiGe, SiC or SiO₂, and no other material's, passivant's or step's energy was checked. r²SCAN's anharmonic X–H stretches were on average 2.6% from 12 measured ones, some of them on free surfaces. That failed our check, as it did no better between like cases than predicting no change. Against 10 measured levels of dangling bonds at Si and SiC under SiO₂, HSE06 was 0.58 eV off on average (28% of the gap). That failed our check, as it did no better between like cases than predicting no change. On Si its +1/0 levels were on average 0.31 eV too low (28%), and its 0/−1 levels 0.13 eV too high (12%). On SiC those of a C adatom over a second-layer C, which may not be the measured centre, were 2.01 eV too high (62%). Against 46 measured levels of main-group defects in bulk crystals, placed in the middle of such stacks' channels, HSE06 gave a value for 43, and was 0.13 eV off on average (7% of the gap). That missed our marks, but beat predicting no change between like cases. Against 24 measured levels of transition metals placed likewise, HSE06 was 0.18 eV off on average (13% of the gap). That passed our check. Against 9 measured levels in insulators, which are less surely assigned, HSE06 gave a value for 7, and was 0.54 eV off on average (8% of the insulator's calculated gap), mostly too low. That missed our marks, but beat predicting no change between like cases. Against 36 measured valence offsets at insulators, HSE06 was 0.73 eV off on average (36% of their size), mostly too low. That missed our marks, but beat predicting no change between like cases. HSE06's isotropic hyperfine couplings were a median of 22% from 9 measured ones. That missed our marks, but beat predicting no change between like cases. A 4×4 k-mesh moved r²SCAN's formation energies of seven defects by up to 0.03 eV (about 1%) in a stack on Si that is 12 Å wide, and a Si vacancy's by 0.18 eV (about 5%) in one of 11 Å. The search for forms had one round unless the method says two, and it can miss a lower one, above all in a glass. After one round, a harder search put some charge over 0.1 eV lower in r²SCAN in 18 of 70 random defects, by 0.55 eV on average (19% of those formation energies) and up to 1.3. After two, a third round did so in 8 of 50 others, by 0.47 eV on average (23% of those formation energies) and up to 1.0. A state with fewer than two unpaired electrons had our DFT code's light search for lower electronic states, and its standard one lowered none of 180 such states. In 139 defects, VASP's r²SCAN levels on the same structures differed by 0.02 eV on average (0.8% of the first layer's HSE06 gap). In 73 cases drawn at random, a wider search from another seed found a passivated form over 0.1 eV lower in r²SCAN for 21, by up to 3.44 eV (74% of its binding energy). In 69 cases, VASP's r²SCAN binding energy on the same structures differed by 0.03 eV on average (0.5%).", "notes": ["The stack was built round an H atom at this site, so a larger passivant may have less room than one that was there as the insulator grew.", "In each charge the search preferred forms in which the passivant stays as a cap on that atom. One with other bonds can be lower.", "The lone interstitial: In HSE06's charge −1 it brings the new bond Si138–F232.", "Bare: In r²SCAN the search found a lower electronic state for charge −1, whose energy is given without a relaxation of its own.", "Bare: The defect may have further levels in its own layer's wider gap, since a charge whose orbital lies in the bands of Si₀.₇₅Ge₀.₂₅ can't be kept on it here.", "Bare: At a level outside the gap of Si₀.₇₅Ge₀.₂₅, one of the two charges would in time give its carrier to those bands. It stays at the defect here, since this thin cell's gap is wider or its own atoms hold it.", "With the passivant: No other charge was run, as no form had an orbital at the defect that could take one in that range. This cell can't show a shallow level.", "With the passivant: The defect may have further levels in its own layer's wider gap, since a charge whose orbital lies in the bands of Si₀.₇₅Ge₀.₂₅ can't be kept on it here.", "Bare: In a separate study of the same states, a cell of twice the area moved HSE06's level +1/0 by -0.12 eV (13% of the gap). So the levels aren't converged to better than that."], "conventions": "Edges, levels and orbitals count from each functional's own valence edge of Si₀.₇₅Ge₀.₂₅, where that layer comes nearest to the bare defect, though a lone interstitial inside that layer counts from the edge at its own place. A built-in field makes that edge vary with depth, which moves any energy that changes the charge. A binding energy is what it takes to remove the passivant, and a reaction energy is negative where passivation gives energy off. An energy at an edge or at mid-gap has the Fermi level there in Si₀.₇₅Ge₀.₂₅, and each defect in its lowest held charge. Atoms keep their numbers in the clean stack, added ones follow those, and z runs across the layers. Each near atom is at its periodic image nearest the defect, so a bond may cross the cell's edge. An IAO charge is an atom's charge in our DFT code's intrinsic atomic orbitals.", "band_edges_eV": {"HSE06": {"Si₀.₇₅Ge₀.₂₅": {"valence": 0.0, "conduction": 0.9}, "amorphous SiO₂": {"valence": -3.86, "conduction": 3.61}}, "HISS": {"Si₀.₇₅Ge₀.₂₅": {"valence": 0.0, "conduction": 1.16}, "amorphous SiO₂": {"valence": -4.38, "conduction": 4.16}}, "TASK": {"Si₀.₇₅Ge₀.₂₅": {"valence": 0.0, "conduction": 0.82}, "amorphous SiO₂": {"valence": -3.62, "conduction": 4.88}}, "r²SCAN": {"Si₀.₇₅Ge₀.₂₅": {"valence": 0.0, "conduction": 0.55}, "amorphous SiO₂": {"valence": -3.26, "conduction": 3.1}}, "G₀W₀ from HSE06, in the bulk crystal, on HSE06's scale, with no like correction to the defect's levels": {"known_error": "G₀W₀'s edges aren't shown to be better than the hybrids'. It has no vertex terms or vibrations, its gap of Si is 1.41 eV, or 26% over the 1.12 measured at room temperature, and a start from r²SCAN made seven crystals' gaps 6 to 15% narrower.", "Si₀.₇₅Ge₀.₂₅": {"valence": -0.55, "conduction": 0.61}}}, "binding_energy_eV": {"against a free F atom": {"with both in charge 0": {"HSE06": 6.91, "HISS": 7.07, "r²SCAN": 7.04}, "at the valence edge": {"HSE06": 6.34, "HISS": 6.29, "r²SCAN": 6.75}, "at mid-gap": {"HSE06": 6.79, "HISS": 6.86, "r²SCAN": 7.02}, "at the conduction edge": {"HSE06": 6.91, "HISS": 7.07, "r²SCAN": 7.04}}, "against interstitial F, as found at one place 5.9 Å into the amorphous SiO₂": {"at the valence edge, where HSE06 gives that the charge −1": {"HSE06": 3.76, "r²SCAN": 3.65}, "at mid-gap, where HSE06 gives that the charge −1": {"HSE06": 3.76, "r²SCAN": 3.65}, "at the conduction edge, where HSE06 gives that the charge −1": {"HSE06": 3.44, "r²SCAN": 3.39}}}, "reaction_energy_at_mid-gap_eV": {"exchanging atoms with F₂ molecules": {"HSE06": -6.01, "HISS": -6.22, "r²SCAN": -6.17}, "from HF, giving off 1/2 H₂": {"HSE06": -3.1, "HISS": -3.18, "r²SCAN": -3.35}}, "effect on the gap of Si₀.₇₅Ge₀.₂₅": {"bare, it has a deep level in the gap; with the passivant, it is neutral across the gap": ["HSE06", "HISS", "r²SCAN"]}, "lowest_held_charges_as_the_Fermi_level_rises_through_that_gap": {"bare": {"HSE06": ["+1", "0"], "HISS": ["+1", "0"], "TASK": ["0"], "r²SCAN": ["+1", "0"]}, "passivated": {"HSE06": ["0"], "HISS": ["0"], "r²SCAN": ["0"]}}, "charge_transition_levels_eV": {"bare": {"0/−1": {"HSE06": 1.73, "HISS": 2.1, "TASK": 1.83, "r²SCAN": 1.35}}, "passivated": "No deep level was found."}, "agreement_of_the_functionals": {"spread_of_the_binding_energy_at_mid-gap": "0.23 eV, or 3% of HSE06's binding energy", "all_give_the_reaction_with_the_elements_one_sign": true, "all_give_one_effect_on_the_gap": true}, "bare_at_mid-gap_in_HSE06": [{"charge": "+1", "net_spin_moment_mu_B": 0, "atoms": [{"atom": "Si126", "bonds_angstrom": {"O208": 1.567, "O204": 1.585, "O172": 1.593, "O168": 1.815}, "bond_angles_degrees": [101.8, 105.2, 109.5, 112.2, 113.9, 114.4], "iao_charge": 1.84, "iao_charge_in_the_clean_stack": 1.58}], "new_bonds_angstrom": {"Si126–O168": 1.81}, "largest_move_of_a_host_atom_angstrom": {"within 5 Å": 1.83, "beyond": 0.72}, "included_correction_for_periodic_images_eV": 0.11}], "passivated_in_HSE06": [{"charge": "0", "net_spin_moment_mu_B": 0, "atoms": [{"atom": "F232", "bonds_angstrom": {"Si126": 1.569}, "iao_charge": -0.54}, {"atom": "Si126", "bonds_angstrom": {"F232": 1.569, "O208": 1.582, "O172": 1.598, "O204": 1.613}, "bond_angles_degrees": [108.0, 108.3, 109.0, 109.9, 109.9, 111.6], "iao_charge": 1.92, "iao_charge_in_the_clean_stack": 1.58}], "new_bonds_angstrom": {"Si126–F232": 1.57}, "largest_move_of_a_host_atom_angstrom": {"within 5 Å": 0.09, "beyond": 0.03}, "included_correction_for_periodic_images_eV": 0.0, "near_atoms_angstrom": {"F232": [-0.1, 0.72, -0.29], "Si126": [0.1, -0.72, 0.29], "O208": [-1.33, -1.36, 0.53], "O172": [0.85, -0.63, 1.7], "O204": [0.93, -1.62, -0.77], "O194": [0.34, -0.42, -2.97], "Si139": [0.56, -1.86, -2.33], "O164": [1.49, 2.8, 0.95], "Si143": [2.28, -0.72, 2.38], "Si147": [-2.6, -2.32, 0.58], "O210": [-0.84, -2.66, -2.46], "O212": [3.23, 0.49, 1.86], "O218": [-0.72, 2.85, 2.4], "O196": [-2.9, 1.5, 2.12], "O206": [-1.33, 3.27, -1.69], "Si132": [1.03, 0.81, -3.72], "O190": [2.36, 1.24, -2.94], "O199": [3.02, -2.11, 2.01], "O180": [-0.06, 1.99, -3.71]}}], "run_times": ["r²SCAN relaxation in our DFT code, 24 runs (230 to 232 atoms): 51 to 612 s each on 16 vCPUs (AMD EPYC, AMD EPYC 9755, Intel Xeon).", "search of the defect's forms with the learned potential PET-MAD, 5 runs (230 to 232 atoms): 157 to 583 s each on 16 vCPUs (AMD EPYC, Intel Xeon).", "r²SCAN single point with a search for lower states in our DFT code, 6 runs (230 to 232 atoms): 155 to 1,405 s each on 16 vCPUs (AMD EPYC, Intel Xeon).", "r²SCAN rough single points on the proposed forms in our DFT code, 13 runs (230 to 232 atoms): 26 to 259 s each on 16 vCPUs (AMD EPYC, AMD EPYC 9755, Intel Xeon, Intel Xeon 6975P-C).", "HSE06 relaxation in our DFT code, 3 runs (231 to 232 atoms): 250 to 335 s each on 16 vCPUs (AMD EPYC, Intel Xeon).", "HSE06 single point with a search for lower states in our DFT code, 4 runs (230 to 231 atoms): 31 to 43 s each on one H200.", "HSE06 relaxation in our DFT code, 3 runs (230 atoms): 14 to 30 s each on one H200.", "HISS single point with a search for lower states in our DFT code, 4 runs (230 to 231 atoms): 48 to 75 s each on one H200.", "TASK single point with a search for lower states in our DFT code, 4 runs (230 to 231 atoms): 124 to 415 s each on 16 vCPUs (AMD EPYC, Intel Xeon).", "relaxations with a learned potential, and not DFT, 4 runs (231 to 232 atoms): 7 to 13 s each on one shared H100.", "HSE06 single point with a search for lower states in our DFT code, 2 runs (231 to 232 atoms): 518 to 731 s each on 32 vCPUs (AMD EPYC, Intel Xeon).", "HISS single point with a search for lower states in our DFT code (231 atoms): 813 s on 32 vCPUs (AMD EPYC)."]}